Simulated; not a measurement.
{"formula": "Ca3Fe2(SeO3)6", "space_group": "R-3c", "property": "dielectric response", "method": {"name": "r²SCAN+U (U = 2.5 eV on Fe) finite displacements for the vibrations and the Born charges, by forces and Berry phases, and HSE06 perturbation theory for the electronic permittivity, at 0 K, in its magnetic order", "program": "dft", "known_error": "In our tests of this method on magnetic insulators in which HSE06 gave a value, most of them with a U, the electronic permittivity was typically 5% from the measured one (12 crystals, whose mean errors reached 10%), and the static one typically 7% (15, many measured at room temperature, whose mean errors reached 21%)."}, "notes": ["Perturbation theory here doesn't take r²SCAN with spin, so the electronic permittivity is HSE06's, on the same structure.", "The indices and the reflectance, at normal incidence, hold well below the gap and above the vibrations, and the polarisability is by Clausius and Mossotti's relation. A single permittivity is a mean over directions, and the single index and the reflectance follow from the mean electronic permittivity. The principal indices are listed lowest first, and the birefringence is their spread.", "Tensors have x along a and y in the plane of a and b, and a Born tensor is that of the atom at its site's listed position, with a row for each direction of the field. An element's sites are numbered in the structure's order.", "The listed frequencies are harmonic, at Γ and transverse, with each degenerate set given once. Stability away from Γ wasn't calculated.", "The remaining notes are on the crystal's structure and ground state.", "In our tests on oxides, the gap in r²SCAN with a U missed measured ones by 0.5 eV on average, and was about as often too wide as too narrow.", "r²SCAN+U can choose the wrong magnetic order, or give one to a crystal that really has none."], "values": {"static_permittivity": 9.08, "electronic_permittivity": 3.41, "ionic_permittivity": 5.67, "refractive_index": 1.85, "principal_refractive_indices": [1.785, 1.876, 1.876], "birefringence": 0.091, "reflectance_below_the_gap": 0.088, "electronic_polarisability_Å3_per_formula_unit": 43.9, "static_permittivity_tensor": [[9.71, 0, 0], [0, 9.71, 0], [0, 0, 7.82]], "electronic_permittivity_tensor": [[3.52, 0, 0], [0, 3.52, 0], [0, 0, 3.19]], "born_charges_e": [{"site": "Ca", "mean": 2.56, "tensor": [[3.15, 0, 0], [0, 2.07, 0.12], [0, -0.35, 2.46]]}, {"site": "Fe1", "mean": 3.78, "tensor": [[3.6, 0, 0], [0, 3.6, 0], [0, 0, 4.14]]}, {"site": "Fe2", "mean": 4.21, "tensor": [[4.29, -1.11, 0], [1.11, 4.29, 0], [0, 0, 4.05]]}, {"site": "Se", "mean": 2.77, "tensor": [[3.0, -0.66, -0.64], [-0.02, 3.22, 0.35], [-0.65, 0.75, 2.09]]}, {"site": "O1", "mean": -1.5, "tensor": [[-1.64, 0.29, -0.66], [0.17, -1.47, 0.68], [-0.24, 0.27, -1.38]]}, {"site": "O2", "mean": -1.93, "tensor": [[-2.24, 1.02, 0.07], [0.89, -2.11, -0.48], [0.59, -0.77, -1.44]]}, {"site": "O3", "mean": -1.95, "tensor": [[-2.13, -0.43, 0.85], [-0.75, -1.87, 1.06], [0.66, 0.62, -1.85]]}], "infrared_active_frequencies_cm-1": [72, 90, 99, 105, 123, 127, 133, 150, 154, 159, 181, 181, 189, 197, 208, 218, 220, 230, 246, 252, 263, 275, 279, 303, 306, 329, 342, 345, 405, 408, 428, 449, 506, 509, 525, 627, 631, 657, 708, 719, 733, 840, 848, 854], "permittivity_that_each_adds": [0.11, 0.01, 0.0, 0.0, 0.02, 0.1, 0.04, 0.09, 0.06, 0.05, 0.15, 0.65, 0.01, 0.1, 0.13, 0.71, 0.06, 0.05, 0.01, 0.12, 0.33, 0.17, 0.35, 0.01, 0.54, 0.06, 0.23, 0.0, 0.01, 0.2, 0.19, 0.03, 0.02, 0.11, 0.06, 0.13, 0.38, 0.16, 0.01, 0.14, 0.01, 0.01, 0.02, 0.03], "other_optical_frequencies_cm-1": [62, 66, 87, 93, 108, 115, 123, 126, 132, 138, 143, 145, 145, 153, 154, 157, 166, 167, 184, 188, 202, 203, 205, 206, 219, 222, 223, 225, 229, 235, 241, 258, 266, 273, 285, 286, 303, 306, 309, 322, 344, 383, 404, 411, 411, 415, 429, 453, 461, 463, 492, 512, 516, 522, 538, 632, 658, 668, 724, 731, 734, 736, 737, 794, 801, 841, 847, 861, 864, 867], "highest_polar_longitudinal_frequency_cm-1": 871}, "structure": {"cell": {"a": 8.537, "c": 39.223}, "sites": [["Ca", "18e", 0.4104, 0, 0.25], ["Fe", "6a", 0, 0, 0.25], ["Fe", "6b", 0, 0, 0], ["Se", "36f", 0.0106, 0.2967, 0.803], ["O", "36f", 0.0612, 0.2295, 0.3913], ["O", "36f", 0.0624, 0.2102, 0.0313], ["O", "36f", 0.0968, 0.221, 0.2192]], "relaxed_in": "r²SCAN+U (U = 2.5 eV on Fe)", "starting_structure": "a calculated one from the Materials Project"}, "ground_state": {"method": "r²SCAN+U", "program": "dft", "energy_above_hull_meV_per_atom": 0, "magnetic_order": "ferrimagnetic"}, "notes_on_the_results": {"notes": ["Of the 5.67 that the ions add to the mean permittivity, 0.71 comes from the vibration at 218 cm⁻¹ (kinetic energy 55% O and 39% Ca), 0.65 from that at 181 cm⁻¹ (51% O, 25% Ca, 13% Fe and 11% Se) and 0.54 from that at 306 cm⁻¹ (72% O and 22% Fe). The lowest vibration that adds 0.1 or more is at 72 cm⁻¹ (59% Se and 27% O), and adds 0.11. The polar vibrations' mean frequency, weighted by what each adds and taken over inverse squares, is 223 cm⁻¹.", "The lowest optical vibration's kinetic energy is 46% Se, 33% O and 13% Ca, and the highest one's 86% O and 14% Se.", "The structure's symmetry forbids piezoelectricity.", "For comparison, the crystal was relaxed again and calculated wholly in PBEsol, with a U of 3.5 eV on Fe. Its volume there is 1.1% smaller. Its gap on the k-mesh is then 2.02 eV. That gives a mean electronic permittivity of 4.04 and a static one of 10.6, with the lowest vibration at 59 cm⁻¹. That relaxation, and any run in PBEsol with phonons or Berry phases, count in this record's times, but not in its values.", "The remaining notes are on the crystal's structure and ground state.", "Its opposed Fe moments are equal, as in an antiferromagnet, and it counts as ferrimagnetic only because no symmetry relates their sites."]}, "run_times": {"this_property": ["r²SCAN+U finite-difference Γ-point phonons with their ground state (58 atoms, 25 k-points, spin-polarised): 24 min on 16 vCPUs (AMD EPYC).", "r²SCAN+U single point with Berry-phase polarisation, 30 runs (58 atoms, 4×4×4 k-mesh, spin-polarised): 42 s to 3.4 min each on 16 vCPUs (AMD EPYC), summing to 79 min.", "HSE06 single point (58 atoms, 2×2×2 k-mesh, spin-polarised): 78 s on 16 vCPUs (AMD EPYC).", "HSE06 DFPT permittivity and Born charges with their ground state (58 atoms, 2×2×2 k-mesh, further k-points of its own for the field's response, spin-polarised): 13 min on 32 vCPUs (AMD EPYC).", "PBEsol+U single point, 2 runs (58 atoms, spin-polarised): 13 s (16 k-points) and 17 s (49 k-points) on 16 vCPUs (AMD EPYC).", "PBEsol+U relaxation (58 atoms, 16 k-points, spin-polarised, 6 steps): 32 s on 16 vCPUs (AMD EPYC).", "PBEsol+U single point with band energies, 2 runs (58 atoms, 49 k-points, spin-polarised): 46 s (bands at 28 k-points) and 54 s (bands at 35 k-points) on 16 vCPUs (AMD EPYC).", "PBEsol+U DFPT Γ-point phonons, permittivity and Born charges with their ground state (58 atoms, 25 k-points, further k-points of its own for the field's response, spin-polarised): 12 min on 16 vCPUs (AMD EPYC).", "Together these used 39 vCPU-hours."]}}